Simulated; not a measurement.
{"step": "MoO2(acac)2* → MoO2(CH3C(O)CHC(CH2)O)(acac)* + H*", "covered_by": "Si*, 9 in the cell, or 5.4 a nm²", "abbreviations": {"acac": "acetylacetonate, C5H7O2"}, "face": "Mo(321)", "about": "Part of a network of reactions for the thermal atomic layer deposition of Mo on itself. The slab was cut from the crystal at rev-vdW-DF2's lattice (a = 3.149 Å), and is 8.2 Å thick, with its lowest 45% of atoms held. It has narrow (110) terraces, between close-packed steps. In rev-vdW-DF2's tests of this slab with Cl, CO and an adatom, a finer k-mesh than the energies' moved an energy of adsorption by up to 0.02 eV (0.9%), a wider cell (where the site was the same) by 0.010 eV (0.5%), and more held layers by 0.007 eV (0.4%), where the percentages are of those energies' mean size.", "method": "Plane-wave PAW DFT in our DFT code. rev-vdW-DF2 made the structures and vibrations, from starts that learned potentials proposed, and r²SCAN+rVV10, optB88-vdW and RPBE are single points on those structures. optB88-vdW is close kin to rev-vdW-DF2, so their agreement shows little. RPBE has no dispersion, so it binds large fragments too weakly, to the slab and to each other. A star marks what is adsorbed. Energies are electronic, with no zero-point energy unless they say so. PET-MAD ran with D3 dispersion. The slab is Mo99, with its lowest 45 atoms held, in a cell of 1.67 nm² by 27.5 Å, with a dipole correction. Its k-mesh is 2×2 shifted for structures and 2×2 shifted for energies, which are extrapolated from a Gaussian smearing of 0.2 eV. Each energy had a search for lower electronic states. rev-vdW-DF2's also tested for a magnet, and the other methods have spin only where it found one. In a bond or a structure the slab's atoms are marked (s) and the layer's (l), and z is from the slab's highest atom under the layer alone. Atoms count as bonded within 1.22 times the sum of their covalent radii plus 0.1 Å, and hollows of different stacking aren't told apart. Wavenumbers are with the slab held still, so by the reduced mass the stretch of a bond to one of its atoms is too low, by up to about half where that atom is much the lighter. The layer is held still too, so the stretch of a heavy atom's bond to one of its light atoms can be several times too low. The layer serves as the surface. Its atoms stay near their places in the lowest arrangement found in which all touch the slab, and none of the slab's moves by over about 1.8 Å. Each energy is taken against that layer alone. Whatever the equation names is added to the whole layer. Whether such a layer would form, or last at a process's temperature, isn't tested here. Each reactant and product is at its lowest found, in a cell of its own with the whole layer.", "the_layer_alone_in_rev-vdW-DF2": {"copies_by_their_bonds": {"Si to 6 Mo": 9}, "contacts_of_bonding_length_between_copies": {"Si–Si": 9}}, "search": "The learned potential PET-MAD began 18 scans and 40 guesses with the bonds half made, and refined the lowest. DFT tried 2 of its lowest paths, and a lower one may exist. Moves between sites are taken to be faster than the step.", "known_errors": ["Against 15 barriers of small molecules on Ru, Rh, Ir and NiAl, derived from measurements (three are those of functionals that match molecular beams, one of them RPBE), the mean absolute error was 0.41 eV (46% of the mean size) in rev-vdW-DF2, 0.50 (55%) in r²SCAN+rVV10, 0.35 (39%) in optB88-vdW and 0.16 (18%) in RPBE. On average rev-vdW-DF2 put the 7 from the gas 0.56 eV (77%) too low, the 5 splittings on the surface 0.29 eV (31%) too low and the 3 recombinations 0.28 eV (22%) too high. In rev-vdW-DF2, 29 differences between them of over 0.2 eV (0.87 on average) were 58% off, and 86% had the right sign. So rev-vdW-DF2 missed our pass mark (0.2 eV and 25%, with differences under 50% off and 85% right in sign). RPBE met it. Trends between faces are barely tested. No measured case had a halogen, a precursor or a large ligand, or was on Mo or a silicide.", "In all 26 whole reactions that were checked against tabulated enthalpies (of metal halides, carbonyls and RuO₄), all four methods put the way from the gaseous precursor to the film too far uphill, by a mean 1.6 to 1.9 eV a molecule (47% to 57% of the mean size). Their spread doesn't show this error, and how it's shared among the steps is unknown.", "That check is of clean faces. Among spectators only two values were checked, water's binding among O on Ru and CO's barrier to burning among O on Rh (with 0.44 of a layer, against the measured 0.5), and the mean absolute error was 0.18 eV (20% of the mean size) in rev-vdW-DF2, 0.33 (37%) in r²SCAN+rVV10, 0.18 (21%) in optB88-vdW and 0.27 (30%) in RPBE. These are too few for a pass.", "A lower arrangement may exist. A fragment that is no step's reactant has seldom had such a start.", "Of 161 random states and tops on covered faces, a search twice as long from another seed found one lower by over 0.1 eV for 29 (18%), by 1.12 eV at most, and only a higher one for 25. It found one for 1 of the 2 that had none.", "In 14 random cases with no spin in the narrower cells, VASP's r²SCAN+rVV10 gave the saddles' heights over their two ends within 0.008 eV of this program's on average (1.0% of their mean size), and 0.04 eV at worst."], "outcome": "The top is a saddle that was converged on DFT's forces, with a negative curvature along its mode. DFT relaxations from its two sides gave the structures before and after it. Those could stop at 0.05 eV/Å, so either may be a shelf and no true minimum.", "top_above_the_reactants_eV": {"covered": {"rev-vdW-DF2": 0.66, "r²SCAN+rVV10": 0.5, "optB88-vdW": 0.69, "RPBE": 1.02, "range": "0.52 eV, 72% of their mean size (0.19 eV without RPBE)"}, "clean": {"rev-vdW-DF2": 0.59, "r²SCAN+rVV10": 0.5, "optB88-vdW": 0.62, "RPBE": 0.42}}, "top_above_the_free_molecule_eV": {"covered": {"rev-vdW-DF2": -3.35, "r²SCAN+rVV10": -4.0, "optB88-vdW": -3.41, "RPBE": -0.22, "range": "3.78 eV, 138% of their mean size (0.65 eV without RPBE)", "signs": "agree"}, "clean": {"rev-vdW-DF2": -6.58, "r²SCAN+rVV10": -7.5, "optB88-vdW": -6.35, "RPBE": -3.12}}, "rise_of_the_top_from_the_clean_face_eV": {"rev-vdW-DF2": 3.23, "r²SCAN+rVV10": 3.5, "optB88-vdW": 2.94, "RPBE": 2.9, "range": "0.60 eV, 19% of their mean size (0.56 eV without RPBE)", "signs": "agree"}, "rates": {"about": "By transition-state theory, at kT/h over the highest in free energy of the top and the two sides, with no tunnelling, diffusion or count of equivalent paths. Where two fragments meet, a constant is per site, and is to be multiplied by both coverages. The adsorbate's atoms vibrate harmonically on a rigid slab, with imaginary modes and those under 50 cm⁻¹ raised to that, which understates the entropy of what is loosely bound. They leave out the layer's own vibrations and the entropy of its arrangements. The products apart have no energy here, so no rise to them is counted.", "°C": [200, 300, 400], "forward": {"rev-vdW-DF2_zero_point_change_to_the_top_eV": -0.21, "rev-vdW-DF2_prefactor_over_the_top_at_300_°C_per_s": "7.8e+11", "log10_rate_constant_per_s": {"rev-vdW-DF2": [7.0, 7.9, 8.6], "r²SCAN+rVV10": [8.8, 9.4, 9.8], "optB88-vdW": [6.7, 7.6, 8.3], "RPBE": [3.2, 4.8, 5.9], "range": [5.6, 4.6, 3.9], "range_without_RPBE": [2.1, 1.8, 1.5]}}, "from_the_gas": {"about": "Of an ideal gas that is trapped at every collision, and then either leaves or takes this step, on 15 sites a nm².", "collisions_per_site_and_s_at_10_Pa": [4500.0, 4100.0, 3700.0], "log10_chance_per_collision": {"rev-vdW-DF2": [0.0, 0.0, 0.0], "r²SCAN+rVV10": [0.0, 0.0, 0.0], "optB88-vdW": [0.0, 0.0, 0.0], "RPBE": [-4.5, -5.1, -5.5], "range": [4.5, 5.1, 5.5], "range_without_RPBE": [0.0, 0.0, 0.0]}}}, "in_rev-vdW-DF2": {"apart": {"MoO2(acac)2*": "Mo to 3 Mo and 1 Si; O to 3 Mo (×2)"}, "along_the_path": {"before": {"eV_against_the_top_on_the_structures_mesh": -0.38, "parting_C25–H26_Å": 1.14, "bonded": "Mo to 2 Mo; O to 1 Mo; O to 3 Mo; O to 1 Mo and 1 Si"}, "top": {"eV_against_the_top_on_the_structures_mesh": 0.0, "parting_C25–H26_Å": 1.55, "bonded": "Mo to 2 Mo; C to 1 Mo; H to 1 Mo; O to 1 Mo; O to 3 Mo; O to 1 Mo and 1 Si"}, "after": {"eV_against_the_top_on_the_structures_mesh": -0.48, "parting_C25–H26_Å": 2.4, "bonded": "Mo to 2 Mo; C to 1 Mo; H to 3 Mo; O to 1 Mo; O to 3 Mo; O to 1 Mo and 1 Si"}}, "at_the_top": {"bonds_to_the_slab_Å": {"Mo1–Mo(s)": [2.76, 3.2], "C25–Mo(s)": [2.44], "H26–Mo(s)": [1.86], "O29–Mo(s)": [2.16], "O30–Mo(s)": [2.07, 2.09, 2.16], "O31–Si(l)": [1.69], "O31–Mo(s)": [2.21]}, "own_bonds_Å": {"C2–C6": 1.5, "Mo1–O7": 2.03, "C6–O7": 1.29, "C6–C8": 1.4, "C8–C10": 1.4, "C10–C11": 1.5, "Mo1–O15": 2.04, "C10–O15": 1.29, "C16–C20": 1.5, "Mo1–O21": 2.02, "C20–O21": 1.29, "C20–C22": 1.39, "C22–C24": 1.4, "C24–C25": 1.45, "Mo1–O29": 2.31, "C24–O29": 1.33, "Mo1–O30": 2.14, "Mo1–O31": 2.0}, "bader_charge_e": -2.35, "bader_charges_e": {"Mo1": 1.91, "C2": 0.02, "C6": 0.72, "O7": -1.13, "C8": -0.05, "C10": 0.73, "C11": 0.01, "O15": -1.09, "C16": 0.03, "C20": 0.71, "O21": -1.12, "C22": -0.03, "C24": 0.62, "C25": -0.2, "O29": -1.16, "O30": -1.12, "O31": -1.4}, "work_function_eV": {"the_layer_alone": 4.75, "with_it": 3.85}, "moment_of_the_cell_μB": 1.07, "wavenumbers_cm-1": "1018i 46 50 57 73 75 81 102 106 115 116 136 159 168 174 188 203 217 224 237 243 248 266 284 299 316 327 336 394 410 431 434 442 469 514 522 527 558 576 616 629 648 657 661 743 775 776 915 929 936 947 980 997 1007 1008 1009 1011 1016 1065 1169 1179 1265 1268 1311 1343 1345 1349 1355 1377 1407 1409 1414 1418 1420 1431 1461 1468 1495 1512 1528 2830 2924 2930 2949 2991 2996 3002 3048 3048 3049 3052 3111 3113", "structure_Å": "Mo1 0.00 0.00 2.31; C2 -2.91 2.36 4.51; H3 -3.83 2.14 5.06; H4 -3.15 3.04 3.67; H5 -2.20 2.90 5.16; C6 -2.25 1.12 3.97; O7 -1.12 1.32 3.38; C8 -2.85 -0.14 4.12; H9 -3.82 -0.18 4.61; C10 -2.24 -1.36 3.79; C11 -2.93 -2.66 4.08; H12 -3.80 -2.53 4.73; H13 -2.22 -3.36 4.55; H14 -3.25 -3.11 3.13; O15 -1.09 -1.47 3.22; C16 2.88 -0.97 5.41; H17 2.89 -2.02 5.06; H18 2.19 -0.92 6.26; H19 3.89 -0.69 5.73; C20 2.38 -0.09 4.30; O21 1.15 -0.32 3.94; C22 3.18 0.88 3.72; H23 4.18 1.02 4.13; C24 2.78 1.77 2.72; C25 3.66 2.86 2.32; H26 4.35 2.38 1.03; H27 4.57 2.91 2.92; H28 3.12 3.83 2.34; O29 1.62 1.63 2.07; O30 -1.58 -0.53 0.98; O31 0.99 -1.46 1.37; Mo(s) 1.09 -0.56 -0.65; Mo(s) -1.02 1.24 0.06; Mo(s) 3.67 3.84 0.10; Mo(s) 1.27 2.48 0.13; Mo(s) -1.40 -1.90 -0.68; Mo(s) -3.42 -0.16 0.05; Si(l) 1.13 -3.04 0.80"}}, "notes": ["MoO2(acac)2* is bound differently on the clean face (Mo to 6 Mo; O to 2 Mo (×3); C to 1 Mo; C to 3 Mo; H to 1 Mo; C to 2 Mo; O to 3 Mo), so the two faces' values are of unlike states.", "The two faces' tops are bound in unlike ways, so their difference includes a change of path."], "doubts": ["Some of these results are doubtful; see the notes after them."], "notes_on_the_results": {"doubts": ["In rev-vdW-DF2 1 of 5 starts of MoO2(acac)2* on the clean face didn't stay as they were. The lowest of those became MoO(acac)2* + O*, 1.25 eV above the given state, which may be short-lived."]}, "run_times": ["a search for a fragment's layers with the learned potential PET-MAD (139 atoms): 3,934 s on 16 vCPUs (Intel Xeon).", "anneals by molecular dynamics, and relaxations with a learned potential, and not DFT (108 atoms): 83 s on one shared H100.", "relaxations with a learned potential, and not DFT (108 atoms): 2 s on one shared H100.", "rev-vdW-DF2 relaxation of a slab in our DFT code, 2 runs (108 atoms): 119 to 342 s each on 16 vCPUs (AMD EPYC, Intel Xeon).", "rev-vdW-DF2 single point on a slab in our DFT code, with a search for lower electronic states, 4 runs (108 to 139 atoms): 209 to 1,107 s each on 16 vCPUs (AMD EPYC, Intel Xeon).", "a search for a fragment's poses with the learned potential PET-MAD (139 atoms): 3,669 s on 16 vCPUs (Intel Xeon).", "a search for a step's saddles with the learned potential PET-MAD (139 atoms): 2,727 s on 16 vCPUs (Intel Xeon).", "rev-vdW-DF2 search for a saddle and its ends in our DFT code, with the learned potential PET-MAD choosing the steps (139 atoms): 4,450 s on 16 vCPUs (AMD EPYC).", "r²SCAN+rVV10 single point on a slab in our DFT code, with a search for lower electronic states (108 atoms): 436 s on 16 vCPUs (Intel Xeon).", "optB88-vdW single point on a slab in our DFT code, with a search for lower electronic states, 2 runs (108 to 139 atoms): 100 to 548 s each on 16 vCPUs (AMD EPYC, Intel Xeon).", "RPBE single point on a slab in our DFT code, with a search for lower electronic states, 2 runs (108 to 139 atoms): 72 to 404 s each on 16 vCPUs (AMD EPYC, Intel Xeon).", "a run of our DFT code that needed more memory (139 atoms): 1,319 s on 16 vCPUs (AMD EPYC).", "r²SCAN+rVV10 single point on a slab in our DFT code, with a search for lower electronic states (139 atoms): 1,971 s on 32 vCPUs (AMD EPYC).", "rev-vdW-DF2 force constants of an adsorbate by finite differences in our DFT code, 6 runs (139 atoms): 2,149 to 3,704 s each on 16 vCPUs (AMD EPYC, Intel Xeon)."]}